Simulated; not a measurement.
{"property": "adsorption energy", "adsorbate": "Zr(NMe2)4", "adsorbate_name": "tetrakis(dimethylamido)zirconium", "adsorbate_formula": "C8H24N4Zr", "surface": "Ir(111), with a quarter layer of O in fcc hollows (2×2)", "series": ["Adsorption of compounds of Zr on Ir(111), with a quarter layer of O in fcc hollows (2×2), changing the ligands", "Adsorption of the compounds M(NMe2)4 on Ir(111), with a quarter layer of O in fcc hollows (2×2), changing the central atom M", "Adsorption of Zr(NMe2)4 on metals with adsorbed O, changing the metal, with its usual cover of O"], "definition": "The energy of the slab with one adsorbate, less those of the relaxed clean slab and the free adsorbate, so that a negative one means binding. It has no zero-point, thermal or spin–orbit term.", "method": "Plane-wave PAW DFT, with a dipole correction and Gaussian smearing of 0.2 eV, extrapolated to none. r²SCAN+rVV10 relaxed the slabs at a cutoff of 570 eV with a shifted 2×2 mesh, and their energies are single points with a shifted 3×3 mesh. rev-vdW-DF2 and vdW-DF2 each relaxed the lowest structure and its references again, with no search of its own (so a looser form may be lower in it) and with the slab scaled to its own lattice, at 510 eV (570 for vdW-DF2). The free adsorbate is in a box, at Γ with 0.01 eV of smearing, relaxed from a conformer that the learned potential OrbMol chose. The DFT code's cutoffs are the middle of a smooth edge, and its single points have its search for lower electronic states. The slab's runs have no spin.", "slab": "The slab was cut from the bulk crystal, with 4 atomic layers. The lowest 2 are held at the bulk's places. Its cell has 64 Ir and 4 O, and one adsorbate on one side, which is 0.98 per nm².", "search": "The learned potential PET-MAD with D3 and another learned potential proposed poses from 240 starts and 48 further moves. DFT took a few steps in 10 trials, and went on to relax 2. The search was for the whole molecule, and didn't look for its reactions, whose products may lie much lower. Starts were put in contact, so a barrier may lie between the gas and a structure here.", "known_errors": "This sort of face wasn't checked against measurements. On others r²SCAN+rVV10 mostly bound small adsorbates too strongly, with mean errors of 23% for atoms, radicals and CO on bare metals, 31% for other molecules there and 41% on bare conducting compounds. Against the RPA on its own structures, on Cu, Ru, Mo and TiN, r²SCAN+rVV10 bound molecules more strongly by 0.42 eV on average (44%, in 38 cases), and atoms and radicals by 0.45 eV (12%, in 17). rev-vdW-DF2 did so by 21% and 13%. In 70 random cases, two searches that were at least as thorough as this one differed by over 0.05 eV in five (by up to 1.2 eV, or about 50%), and in a sixth only one of them found a minimum with the molecule whole. So a lower structure is missed in a few per cent or more. In 25 cases, 1.3 to 2 times the area moved the energy by 0.02 eV on average (1%), and 0.19 at most. On ten metallic faces two more held layers moved CO's and O's energies by 0.06 eV on average (2%), and by 0.13 at most. ", "adsorption_energy_eV": {"r²SCAN+rVV10": -3.92, "rev-vdW-DF2": -3.24, "vdW-DF2": -2.25}, "agreement": "The 3 functionals agree on the sign. They span 1.67 eV, or 43% of r²SCAN+rVV10's value.", "log10_of_the_desorption_rate_per_s": {"about": "Only an estimate, which takes the binding energy for the barrier. Its prefactor of 1e16 per second is assumed, and could be off by two or three powers of ten. Each 0.1 eV of error in the energy is about another, and r²SCAN+rVV10 mostly binds too strongly, so the true rate is probably higher, and may lie outside the range. A reaction may come first.", "150 °C": {"r²SCAN+rVV10": -31, "range_over_the_functionals": [-31, -11]}, "300 °C": {"r²SCAN+rVV10": -18, "range_over_the_functionals": [-18, -4]}}, "in_r²SCAN+rVV10": {"geometry": {"about": "A bond here is a distance within 0.4 Å of the sum of two covalent radii, or 0.3 Å with H.", "binding": "Its Zr is bonded to 1 Ir and 1 O of the surface; 2 of its N are each bonded to 1 Ir of the surface.", "bonds_to_the_surface": {"adsorbate Zr (which had bonds to 4 N) to surface Ir (which had 1 O among its neighbours)": {"ang": [2.79], "bond_index_ICOBI": [0.34]}, "adsorbate Zr (which had bonds to 4 N) to surface O (which had bonds to 3 Ir)": {"ang": [2.26], "bond_index_ICOBI": [0.35]}, "adsorbate N (which had bonds to 2 C and 1 Zr) to surface Ir": {"ang": [2.16, 2.16], "bond_index_ICOBI": [0.5, 0.5]}}, "height_of_its_lowest_N_over_the_outermost_O_ang": 1.05, "its_most_changed_bonds_free_and_adsorbed_ang": {"Zr–N": [[2.058, 2.428], [2.058, 2.422], [2.059, 2.07], [2.058, 2.058]], "C–N": [[1.443, 1.478], [1.443, 1.475], [1.448, 1.477], [1.448, 1.475]], "C–H": [[1.101, 1.085], [1.097, 1.088], [1.101, 1.093], [1.092, 1.084]]}, "largest_move_in_the_slab_but_for_H_ang": {"Ir": 0.24}, "shortest_distance_to_its_periodic_images_ang": 2.43}, "parts_of_the_energy_eV": {"straining_the_slab": 0.75, "straining_the_adsorbate": 3.05, "between_its_periodic_images_without_the_slab": -0.05, "joining_the_two_in_those_shapes": -7.67}, "rVV10's_term_within_the_whole_eV": -1.53, "bader_charges_e": {"net_on_the_adsorbate's_atoms": 0.58, "at_its_closest_bonds_before_and_after": {"surface Ir (which had 1 O among its neighbours)": [0.23, -0.03], "adsorbate Zr (which had bonds to 4 N)": [2.36, 2.36], "surface O (which had bonds to 3 Ir)": [-0.83, -1.0], "adsorbate N (which had bonds to 2 C and 1 Zr)": [-1.26, -1.08]}}, "dipole_of_the_free_adsorbate_debye": 0.03, "work_function_clean_and_covered_eV": [5.76, 4.09], "d_band_centre_of_the_clean_site_from_the_fermi_level_eV": {"Ir": -2.51}, "other_relaxed_structures": [{"binding": "Its Zr is bonded to 1 O of the surface; 2 of its N are each bonded to 1 Ir of the surface.", "closest_bonds": ["adsorbate Zr (which had bonds to 4 N) to surface O (which had bonds to 3 Ir), 2.33 Å", "adsorbate N (which had bonds to 2 C and 1 Zr) to surface Ir, 2.15 Å"], "energy_from_the_same_zero_eV": -3.36}], "structure": {"about": "In Å, from the slab's nearest atom, with z along the outward normal.", "cell_ang": [[10.844, 0.0, 0.0], [-5.422, 9.391, 0.0], [0.0, 0.0, 32.0]], "adsorbate": ["Zr 1.21 -3.90 1.51", "C -0.93 -6.36 1.79", "N 0.34 -6.12 1.08", "C 1.28 -7.10 1.66", "H -1.67 -5.60 1.56", "H -1.34 -7.35 1.52", "H -0.75 -6.38 2.87", "H 1.37 -6.90 2.74", "H 2.27 -7.01 1.22", "H 0.93 -8.12 1.53", "C -0.87 -3.81 3.73", "N -0.42 -3.13 2.52", "C -1.36 -2.07 2.20", "H -1.88 -4.21 3.60", "H -0.21 -4.63 4.01", "H -0.90 -3.11 4.58", "H -1.03 -1.50 1.34", "H -1.47 -1.38 3.05", "H -2.36 -2.48 1.98", "C 3.66 -5.29 2.96", "N 2.46 -4.48 3.04", "C 2.33 -3.95 4.38", "H 3.85 -5.63 1.94", "H 3.60 -6.17 3.61", "H 4.54 -4.71 3.28", "H 1.50 -3.24 4.45", "H 2.16 -4.74 5.13", "H 3.24 -3.42 4.68", "C 3.99 -2.26 1.67", "N 2.66 -2.00 1.09", "C 2.12 -0.86 1.86", "H 4.44 -3.15 1.24", "H 4.66 -1.41 1.51", "H 3.88 -2.41 2.75", "H 1.10 -0.63 1.57", "H 2.14 -1.12 2.93", "H 2.73 0.04 1.72"], "nearest_atoms_of_the_slab": ["O 0.00 0.00 0.00", "O -2.71 -4.71 0.02", "Ir 0.08 -6.29 -1.06", "Ir 2.75 -1.64 -1.04", "O 5.46 -0.04 0.02", "O 2.74 -4.74 0.07", "Ir 2.77 -6.36 -1.26", "Ir 4.16 -3.94 -1.25", "Ir 0.02 -1.65 -1.22", "Ir 1.33 -3.92 -1.28", "Ir 1.44 -8.64 -1.24", "Ir 5.47 -1.65 -1.23", "Ir -1.37 -8.62 -1.20", "Ir -2.67 -6.35 -1.21", "Ir -2.68 -1.60 -1.29", "Ir 1.45 0.77 -1.21", "Ir -1.29 -3.91 -1.20", "Ir 4.04 -8.61 -1.22", "Ir 6.76 -3.92 -1.21", "Ir 5.46 -6.30 -1.29"]}}, "as_the_other_functionals_relaxed_it": {"rev-vdW-DF2": {"lattice_longer_by_percent": 0.6, "bond_from_its_Zr_to_Ir_ang": 2.81}, "vdW-DF2": {"lattice_longer_by_percent": 4.0, "bond_from_its_Zr_to_Ir_ang": 2.92}}, "orbital_levels_from_the_vacuum_eV": {"about": "An empty level within 1.2 eV of the vacuum is left out.", "r²SCAN+rVV10": {"free_adsorbate": {"highest_filled": -4.71}}}, "runs_below": "They are those on the slab with its adsorbate, and any that ran out of memory. The references' had like inputs, and are left out with their warnings. The first steps were stopped after six on purpose, which the DFT code can call a failure.", "run_times": ["run in the DFT code that needed more memory: 66 s on 8 vCPUs (AMD EPYC).", "relaxations with a learned potential, and not DFT (105 atoms): 87 s on one shared H100.", "search for poses with the learned potential PET-MAD-S 1.6.0 and D3 (105 atoms): 939 s on 16 vCPUs (Intel Xeon).", "r²SCAN+rVV10 first steps from several poses in the DFT code, 3 runs (105 atoms): 1,002 to 1,687 s each on 8 vCPUs (AMD EPYC, Intel Xeon).", "r²SCAN+rVV10 relaxation, 2 runs (105 atoms): 305 to 1,460 s each on 8 vCPUs (AMD EPYC, Intel Xeon).", "r²SCAN+rVV10 single point, 2 runs (105 atoms): 250 to 733 s each on 16 vCPUs (AMD EPYC, Intel Xeon).", "rev-vdW-DF2 relaxation (105 atoms): 1,184 s on 8 vCPUs (Intel Xeon).", "rev-vdW-DF2 single point (105 atoms): 81 s on 16 vCPUs (AMD EPYC).", "vdW-DF2 relaxation (105 atoms): 760 s on 8 vCPUs (Intel Xeon).", "vdW-DF2 single point (105 atoms): 96 s on 16 vCPUs (AMD EPYC)."]}